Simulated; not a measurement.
{"formula": "AuCrTe2", "space_group": "R-3m", "property": "magnetic ordering temperature, exchange couplings and magnons", "method": {"name": "r²SCAN+rVV10 fit to collinear orders' energies, with a classical Monte Carlo", "program": "The DFT code and UppASD 6.0.2", "known_error": "On insulators in our tests, it came within a quarter of the measured ordering temperature for 8 of 17, and was mostly too high."}, "notes": ["These values belong to the calculated collinear order, which may well not be the real one, and another order would have others.", "The couplings are from the energies of collinear orders, with the relaxed crystal held. 14 runs were made, in cells of up to 16 atoms. The k-meshes have 84 to 200 points.", "The Curie–Weiss temperature is much rougher than an ordering temperature, and can have the wrong sign where couplings compete.", "A coupling's neighbours are the number of such pairs that an atom of its first site has, on average.", "With the same couplings, quantum spins S would have mean-field and Curie–Weiss temperatures (S + 1)/S times as large as these classical ones.", "For Cr, Mn, Fe and Ni, r²SCAN's couplings are about 1.2 to 2.2 times too strong (judging by Alaei et al., arXiv:2504.15764). Classical spins order too low, which partly hides that in the temperature.", "The values leave out spin–orbit coupling.", "The remaining notes are on the crystal's structure and ground state.", "r²SCAN+rVV10 can choose the wrong magnetic order, or give one to a crystal that really has none."], "caution": "Some of these results are doubtful; see the notes after them.", "structure": {"cell": {"a": 4.002, "c": 24.02}, "sites": [["Au", "3a", 0, 0, 0], ["Cr", "3b", 0, 0, 0.5], ["Te", "6c", 0, 0, 0.1069]], "relaxed_in": "r²SCAN+rVV10", "starting_structure": "a calculated one from the Alexandria database"}, "values": {"neel_temperature_K": 104, "mean_field_temperature_K": 218, "curie_weiss_temperature_K": 194, "model_keeps_the_order": true, "magnon_bandwidth_meV": 62, "fastest_magnon_speed_km_per_s": 2.4, "slowest_magnon_speed_km_per_s": 1.7, "mean_spins_with_what_they_induce_μB": {"Cr": 3.0}, "chief_couplings": [{"pair": "Cr–Cr", "distance_Å": 4.0, "neighbours": 6, "spins": "parallel", "J_meV": 11.3}, {"pair": "Cr–Cr", "distance_Å": 8.0, "neighbours": 6, "spins": "parallel", "J_meV": -2.4}, {"pair": "Cr–Cr", "distance_Å": 8.33, "neighbours": 6, "spins": "opposed", "J_meV": -0.5}]}, "ground_state": {"method": "r²SCAN+rVV10", "program": "dft", "energy_above_hull_meV_per_atom": 83, "magnetic_order": "antiferromagnetic", "kind_of_order_is_decided_in_this_method": false}, "notes_on_the_results": {"notes": ["They are fitted to E = −Σ J e·e over pairs of unit vectors, so a positive J favours parallel spins. There are 4 couplings, out to 8.3 Å, which take in those of longer bonds. Of the couplings, 1 is too small to tell from none, and taken as none. The fit misses the energies by 0.94 meV per spin, where those energies span 47 meV per spin. So large a misfit could hide weak couplings that matter, so the results are rough. In this method it is a metal, whose couplings can reach much further than these cells show, so the fit is rougher than an insulator's.", "All of one atom's couplings add up to: Cr +56.2 meV. In such a sum each counts as positive where it favours this order. In the model, parallel spins lie 3.0 meV per spin above this order, with the structure held.", "In the model this order is stable against every small turn, so no spiral, canting or other order lies lower.", "The magnons are from linear spin-wave theory without anisotropy. The higher magnons would be broadened by the electrons' spin flips.", "The remaining notes are on the crystal's structure and ground state.", "The magnetic order is undecided, since the lowest states are too close to rank with confidence.", "Calculated moments can open a gap as narrow as this crystal's in one that is really a metal, as r²SCAN's do in TaSe₂, though a real gap may also be wider."]}, "run_times": {"this_property": ["r²SCAN+rVV10 single point, 2 runs (8 atoms, 196 k-points, spin-polarised): 16 to 18 s each on 4 vCPUs (AMD EPYC).", "r²SCAN+rVV10 single point, 12 runs (spin-polarised): from 12 s (8 atoms, 168 k-points) to 27 s (16 atoms, 90 k-points) on 16 vCPUs (AMD EPYC), summing to 4.0 min.", "UppASD, classical Heisenberg Monte Carlo temperature scan with the model's ground state and spin waves (2 spins and 18 couplings per cell, supercells of some thousands of spins): 21 s on 16 vCPUs (Intel Xeon).", "Together these used 72 vCPU-minutes."]}}